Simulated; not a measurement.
{"formula": "MnRh4Ir", "space_group": "Cmmm", "property": "orbital make-up of the electronic states", "method": {"name": "r²SCAN, with Löwdin's projections of the states", "program": "our DFT code", "known_error": "In our tests on 61 crystals, our DFT code and VASP agreed within 0.05 eV on a centre and 1 point on a share nine times in ten, but another choice of orbitals often changes a share by 10 to 60% of itself, and typically moves a centre by 0.1 eV, or by 0.3 for an early metal's d and 0.7 for a metal's p."}, "notes": ["Our DFT code projects the states on free atoms' orbitals, made orthogonal by Löwdin's method, and our own script averages over energy, so counts and shares are approximate.", "A shell's centre is the mean energy of the middle 80% of its filled states, over all its element's atoms, and its marks are the means around their 10% and 90% points. Its count includes its share of the bonds, so a formally empty shell has one too.", "Energies are from the Fermi level, and states are counted down to −12 eV. A shell may have gaps between its marks, so its centre is a mean and needn't be a level. Weight in a distant band can pull a mark far out, and the centre too.", "Densities of states are of both spins, and are converged to about 5%, except beside narrow peaks and in dips. Those at the Fermi level are averaged over about 0.1 eV, so beside a steep edge they take in its tail.", "The rest of the states lies in shells that aren't named, such as most elements' outer s, or in no orbital, as between the atoms. Most metals' empty p shells aren't projected on, so their neighbours' counts and shares take in part of that weight.", "These states are calculated without spin–orbit coupling, which would split Ir 5d.", "The remaining notes are on the crystal's structure and ground state.", "r²SCAN can give a metal moments that are too large, or that the real one lacks, and can choose the wrong order."], "values": {"filled_shells": {"Mn 3d": {"electrons_per_atom": 5.5, "centre_eV": -3.06, "lower_mark_eV": -5.3, "upper_mark_eV": -1.0}, "Rh 4d": {"electrons_per_atom": 8.2, "centre_eV": -3.08, "lower_mark_eV": -5.5, "upper_mark_eV": -0.7}, "Ir 5d": {"electrons_per_atom": 7.9, "centre_eV": -3.47, "lower_mark_eV": -5.7, "upper_mark_eV": -0.8}}, "states_at_the_fermi_level_per_eV_per_atom": 0.95, "mean_states_per_eV_per_atom_in_ranges_from_the_fermi_level": {"−1.5 to 0 eV": 1.2, "−0.3 to 0 eV": 0.96, "0 to 0.3 eV": 1.07, "0 to 1.5 eV": 0.9}, "shares_at_the_fermi_level_percent": {"Rh 4d": 70, "Ir 5d": 15, "Mn 3d": 8, "the rest": 7}, "states_at_the_fermi_level_per_eV_per_atom_of_its_element": {"Mn 3d": 0.47, "Rh 4d": 0.99, "Ir 5d": 0.85}}, "structure": {"cell": {"a": 3.799, "b": 11.443, "c": 3.793}, "sites": [["Mn", "2a", 0, 0, 0], ["Rh", "4i", 0, 0.3331, 0], ["Rh", "4j", 0, 0.1653, 0.5], ["Ir", "2c", 0.5, 0, 0.5]], "relaxed_in": "r²SCAN", "starting_structure": "a calculated one from the Alexandria database"}, "ground_state": {"method": "r²SCAN", "program": "our DFT code", "energy_above_hull_meV_per_atom": 14, "magnetic_order": "ferromagnetic"}, "notes_on_the_results": {"notes": ["Within 1.5 eV of the Fermi level the density of states, per eV and atom and averaged over about 0.1 eV, is highest (1.47) at the lower end of that range. Within 1.5 eV of the Fermi level it is lowest (0.53) at the upper end of that range."]}, "run_times": {"this_property": ["Our DFT code, r²SCAN single point with density of states (6 atoms, 900 k-points, 5,508-point k-mesh for the density of states, spin-polarised): 55 s on 16 vCPUs (AMD EPYC)."]}}